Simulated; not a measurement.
{"formula": "LaPtCuGe2", "space_group": "I-4m2", "property": "plasma frequency and Fermi velocity", "method": {"name": "r²SCAN", "program": "The DFT code and BoltzTraP2 26.3.1", "known_error": "In our tests on 28 metals, its plasma frequencies missed the measured ones by 13% in the median and were mostly too high, most of all in the magnets Fe and FeSn, at 1.7 and 2.6 times the measured."}, "notes": ["BoltzTraP2 interpolated the bands from 180 irreducible k-points. The sums over the Fermi surface are at 300 K, without spin–orbit coupling. The plasma frequency is Drude's, unscreened. All electrons are taken to have one mean free path λ, which isn't calculated. Correlations that make electrons heavier are left out."], "values": {"plasma_frequency_eV": 5.2, "rms_fermi_velocity_1e5_m_per_s": 7.36, "resistivity_times_mean_free_path_1e-16_ohm_m2": 13.8, "lowest_plasma_frequency_eV": 4.61, "highest_plasma_frequency_eV": 6.21, "resistivity_times_mean_free_path_along_best_axis_1e-16_ohm_m2": 10.1, "resistivity_times_mean_free_path_along_worst_axis_1e-16_ohm_m2": 16.9}, "structure": {"cell": {"a": 4.302, "c": 10.22}, "sites": [["La", "2a", 0, 0, 0], ["Pt", "2c", 0, 0.5, 0.25], ["Cu", "2d", 0, 0.5, 0.75], ["Ge", "4e", 0, 0, 0.375]], "relaxed_in": "r²SCAN", "starting_structure": "a calculated one from the Alexandria database"}, "ground_state": {"method": "r²SCAN", "program": "dft", "energy_above_hull_meV_per_atom": 37, "magnetic_order": "none"}, "notes_on_the_results": {"notes": ["The plasma frequency is 4.61 eV in the ab plane and 6.21 along c, with a root mean square of 5.20. On their own k-mesh, these sums have 0.36 states per eV and atom at the Fermi level.", "The resistivity times λ is 16.9 × 10⁻¹⁶ Ω m² in the ab plane and 10.1 along c, with a harmonic mean of 13.8."]}, "run_times": {"this_property": ["r²SCAN single point with band energies, 3 runs (5 atoms, 512 k-points): from 18 s (bands at 89 k-points) to 43 s (bands at 320 k-points) on 4 vCPUs (Intel Xeon), summing to 89 s.", "BoltzTraP2, band interpolation and Boltzmann transport, 2 runs (5 atoms, 3 bands): 7 s (180 irreducible k-points) and 8 s (89 irreducible k-points) on 4 vCPUs.", "Together these used 6.9 vCPU-minutes."]}}